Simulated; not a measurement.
{"formula": "Tl3CeU2Te6", "space_group": "C2/m", "property": "magnetic ordering temperature, exchange couplings and magnons", "method": {"name": "r²SCAN+rVV10 fit to collinear orders' energies, with a classical Monte Carlo", "program": "The DFT code and UppASD 6.0.2", "known_error": "Our tests had too few crystals with such spins to give its error."}, "notes": ["These values belong to the calculated collinear order, which may well not be the real one, and another order would have others.", "Because of the f moments of Ce and U, none of the figures below is given as a value.", "The Curie–Weiss temperature is much rougher than an ordering temperature, and can have the wrong sign where couplings compete.", "The remaining notes are on the crystal's structure and ground state.", "r²SCAN leaves the 4f electron of trivalent Ce at the Fermi level, which can make an insulator a metal. A partly filled 4f shell has several states in r²SCAN, and a calculation can end in one that is up to 0.1 eV per atom above the lowest.", "A partly filled 5f shell has several states in r²SCAN, and a calculation can end in one that is up to 0.1 eV per atom above the lowest, with another gap and another ranking of the magnetic orders.", "The ground state's moments on uranium are the spins alone, without the orbital moments that spin–orbit coupling brings. The real moments on uranium, and their order, may be quite different, or they may vanish.", "Beside the open 4f shell of trivalent Ce, Eu or Yb, the gap in r²SCAN+rVV10 usually opens at the 4f levels, and was 4 to 8 times too narrow in our tests on five oxides.", "With spin–orbit coupling a gap in r²SCAN+rVV10 is usually too narrow, so it needn't be nearer the real one than the gap without.", "r²SCAN+rVV10 can choose the wrong magnetic order, or give one to a crystal that really has none."], "caution": "Some of these results are doubtful; see the notes after them.", "structure": {"cell": {"a": 7.864, "b": 13.623, "c": 8.504, "beta": 107.96}, "sites": [["Tl", "2a", 0, 0, 0], ["Tl", "4g", 0, 0.3339, 0], ["Ce", "2d", 0, 0.5, 0.5], ["U", "4h", 0, 0.167, 0.5], ["Te", "4i", 0.2374, 0, 0.7215], ["Te", "8j", 0.2424, 0.3319, 0.7228]], "relaxed_in": "r²SCAN+rVV10", "starting_structure": "a calculated one from the Alexandria database"}, "values": {"neel_temperature_K": null}, "ground_state": {"method": "r²SCAN+rVV10", "program": "dft", "energy_above_hull_meV_per_atom": 1, "magnetic_order": "antiferromagnetic"}, "notes_on_the_results": {"notes": ["Those differ slightly, which adds to the error of any difference between the runs, and can by itself fail a check.", "The couplings are from the energies of collinear orders, with the relaxed crystal held. 16 runs were made, in cells of up to 24 atoms, of which 3 are left out, for moments that changed their sizes or directions. The k-meshes have 24 to 45 points.", "They are fitted to E = −Σ J e·e over pairs of unit vectors, so a positive J favours parallel spins. There are 8 couplings, out to 8.5 Å, which take in those of longer bonds. The fit has no separate term for 4 bonds within that reach, the shortest at 7.86 Å, so their couplings are either missing or taken in by others. They have as many terms as there are energies, so nothing tests the fit. The spins are Ce 1.0 and U 3.0 μB, by the orders' net moments. Spin–orbit coupling is left out, and the functional describes the f moments of Ce and U badly, so what follows may be far from the truth. One of the orders lies 32 meV per spin below the calculated order.", "The chief couplings in meV, each with the first atom's number of such neighbours and how their spins lie: U–U +26.8 (2 at 4.54 Å, half opposed), −24.5 (1 at 4.55 Å, opposed), +3.8 (2 at 7.86 Å, opposed), −5.6 (2 at 8.50 Å, half opposed); Ce–U −5.8 (2 at 4.54 Å, parallel), −4.6 (4 at 4.54 Å, half opposed); Ce–Ce +31.5 (2 at 7.86 Å, opposed), −9.1 (4 at 7.86 Å, half opposed).", "All of one atom's couplings add up to: Ce −74.5, U +11.2 meV. In such a sum each counts as positive where it favours this order. In the model, parallel spins lie 12 meV per spin below this order, with the structure held.", "Cooled in UppASD, the model ends in a spiral or canted state, 57 meV per spin below this order. In that state the U–U pairs at 4.54 Å that are opposed in this order have a mean cosine of +1.00, and the Ce–Ce pairs at 7.86 Å that are opposed in this order have a mean cosine of 0.00.", "In a classical Monte Carlo (UppASD) the cooled state orders at 203 K, against 386 K in mean field. That state isn't the collinear order that was calculated. The Curie–Weiss temperature is +62 K for these classical spins.", "The fit has strong couplings of opposite signs at about 7.9 Å. They may stand in for a longer bond that it lacks, in which case its ordering temperature and magnons may be far off.", "With the same couplings, quantum spins that all had one S would have mean-field and Curie–Weiss temperatures (S + 1)/S times as large as these classical ones. But the model's moments differ in size, and if the real spins do too, no such factor holds.", "The remaining notes are on the crystal's structure and ground state.", "The ground state's band edges weren't searched for again with spin–orbit coupling, so its gap with that may be too wide."]}, "run_times": {"this_property": ["r²SCAN+rVV10 single point, 4 runs (24 atoms, 24 k-points, spin-polarised): 2.4 to 3.0 min each on 16 vCPUs (Intel Xeon), summing to 11 min.", "r²SCAN+rVV10 single point, 12 runs (spin-polarised): from 2.8 min (12 atoms, 45 k-points) to 43 min (24 atoms, 24 k-points) on 16 vCPUs (Intel Xeon), summing to 4.0 h.", "r²SCAN+rVV10 single point, with its SCF unconverged, 2 runs (24 atoms, spin-polarised): 9.8 min (30 k-points) and 26 min (24 k-points) on 16 vCPUs (Intel Xeon).", "UppASD, classical Heisenberg Monte Carlo temperature scan with the model's ground state (6 spins and 32 couplings per cell, supercells of some thousands of spins): 24 s on 16 vCPUs (AMD EPYC).", "Together these used 77 vCPU-hours."]}}